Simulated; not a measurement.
{"step": "SiH2Br2* → SiHBr2* + H*", "face": "tetragonal WSi₂(112)", "about": "Part of a network of reactions for the thermal atomic layer deposition of WSi2 on itself. The slab was cut from the crystal at rev-vdW-DF2's lattice (a = 3.226, c = 7.858 Å), and is 8.4 Å thick, with its lowest 57% of atoms held and Si outermost. In rev-vdW-DF2 it had the lowest surface energy of 19 endings of 9 low-index faces that aren't polar, each in its smallest cell, at chemical potentials midway between those of the film's equilibria with its two neighbouring solids. In rev-vdW-DF2's tests of this slab with Cl, CO and an adatom, a finer k-mesh than the energies' moved an energy of adsorption by up to 0.005 eV (0.3%), a wider cell (where the site was the same) by 0.04 eV (2.4%), and more held layers by 0.09 eV (5.5%), where the percentages are of those energies' mean size. Its outer atoms shift off their symmetric places, in patterns that lie within 0.02 eV a cell of one another. The film is taken to be this form of the crystal, though it may grow in another, or be amorphous.", "method": "Plane-wave PAW DFT in our DFT code. rev-vdW-DF2 made the structures and vibrations, from starts that learned potentials proposed, and r²SCAN+rVV10, optB88-vdW and RPBE are single points on those structures. optB88-vdW is close kin to rev-vdW-DF2, so their agreement shows little, and RPBE has no dispersion, so it binds large fragments too weakly. A star marks what is adsorbed. Each fragment is alone in its cell on a clean face, where a film that grows is crowded and rough. Energies are electronic, with no zero-point energy unless they say so. The slab is W24Si60, with its lowest 48 atoms held, in a cell of 1.24 nm² by 27.5 Å, with a dipole correction. Its k-mesh is 2×2 shifted for structures and 3×3 for energies, which are extrapolated from a Gaussian smearing of 0.2 eV. Each energy had a search for lower electronic states. rev-vdW-DF2's also tested for a magnet, and the other methods have spin only where it found one. Wavenumbers are with the slab held still, so by the reduced mass the stretch of a bond to one of its atoms is too low, by up to about half where that atom is much the lighter. Reactants and products are each at their lowest found, and apart, from runs that aren't among those timed here. For a metal complex that any cycle doses, a whole silane, H2, O2, O3 and N2O, that is only among the forms in which it lands from the gas. Free molecules and solids were relaxed in rev-vdW-DF2 too, in cells and meshes of their own, and each method has one cutoff for them and the slab. Atoms count as bonded within 1.22 times the sum of their covalent radii plus 0.1 Å, and hollows of different stacking aren't told apart.", "search": "The learned potential PET-MAD began 18 scans and 40 guesses with the bonds half made, and refined the lowest, which it also tried at 24 other places. Another learned potential climbed from 32 copies of the lowest tops. DFT tried 3 of the lowest paths, and a lower one may exist. Moves between sites and conformers are taken to be faster than the step. One calculator jumped between all these structures, which is the likely cause of any warning on its trajectory's energy.", "known_errors": ["Against 15 barriers of small molecules on Ru, Rh, Ir and NiAl, derived from measurements (three are those of functionals that match molecular beams, one of them RPBE), the mean absolute error was 0.41 eV (46% of the mean size) in rev-vdW-DF2, 0.50 (55%) in r²SCAN+rVV10, 0.35 (39%) in optB88-vdW and 0.16 (18%) in RPBE. On average rev-vdW-DF2 put the 7 from the gas 0.56 eV (77%) too low, the 5 splittings on the surface 0.29 eV (31%) too low and the 3 recombinations 0.28 eV (22%) too high. In rev-vdW-DF2, 29 differences between them of over 0.2 eV (0.87 on average) were 58% off, and 86% had the right sign. So rev-vdW-DF2 missed our pass mark (0.2 eV and 25%, with differences under 50% off and 85% right in sign). RPBE met it. Trends between faces are barely tested. No measured case had a halogen, a precursor or a large ligand, or was on Mo or a silicide.", "A random 162 steps were searched again on PET-MAD alone, about three times as hard and from another seed. In rev-vdW-DF2 its top was over 0.1 eV lower (about 14% of a typical barrier) in 24, and that much higher in 11. Only 10 of the lower ones were converged saddles that lead to the products, and those were at most 0.5 eV lower.", "As a test of the program alone, VASP made r²SCAN+rVV10 single points on the same structures for 1099 steps of smaller fragments without spin. Its barriers differed from our DFT code's by a mean 0.004 eV (0.6% of their mean size), and by at most 0.03."], "outcome": "The top is a saddle that was converged on DFT's forces, with a negative curvature along its mode. DFT relaxations from its two sides gave the structures before and after it. Those could stop at 0.05 eV/Å, so either may be a shelf and no true minimum.", "top_above_the_reactants_eV": {"r²SCAN+rVV10": 0.49, "optB88-vdW": 0.62, "RPBE": 0.68}, "top_above_the_free_molecule_eV": {"r²SCAN+rVV10": 0.01, "optB88-vdW": 0.08, "RPBE": 0.87, "signs": "too near zero to tell"}, "reaction_energy_eV": {"rev-vdW-DF2": -1.29, "r²SCAN+rVV10": -1.45, "optB88-vdW": -1.28, "RPBE": -1.26, "range": "0.19 eV, 14% of their mean size (0.17 eV without RPBE)", "signs": "agree"}, "rates": {"about": "By transition-state theory, at kT/h over the highest in free energy of the top and the two sides, with no tunnelling, diffusion or count of equivalent paths. Where two fragments meet, a constant is per site, and is to be multiplied by both coverages. The adsorbate's atoms vibrate harmonically on a rigid slab, with imaginary modes and those under 50 cm⁻¹ raised to that, which understates the entropy of what is loosely bound.", "°C": [200, 300, 400], "forward": {"rev-vdW-DF2_zero_point_change_to_the_top_eV": -0.06, "rev-vdW-DF2_prefactor_over_the_top_at_300_°C_per_s": "1.6e+12", "log10_rate_constant_per_s": {"rev-vdW-DF2": [6.9, 7.8, 8.5], "r²SCAN+rVV10": [7.6, 8.4, 9.0], "optB88-vdW": [6.3, 7.3, 8.1], "RPBE": [5.6, 6.8, 7.6], "range": [2.0, 1.6, 1.4], "range_without_RPBE": [1.3, 1.1, 0.9]}}, "backward": {"rev-vdW-DF2_zero_point_change_to_the_top_eV": -0.04, "rev-vdW-DF2_prefactor_over_the_top_at_300_°C_per_s": "6.6e+12", "log10_rate_constant_per_s": {"rev-vdW-DF2": [-6.5, -3.1, -0.7], "r²SCAN+rVV10": [-7.5, -3.9, -1.4], "optB88-vdW": [-7.0, -3.5, -1.1], "RPBE": [-7.4, -3.9, -1.4], "range": [1.0, 0.8, 0.7], "range_without_RPBE": [1.0, 0.8, 0.7]}}, "from_the_gas": {"about": "Of an ideal gas that is trapped at every collision, and then either leaves or takes this step, on 15 sites a nm².", "collisions_per_site_and_s_at_10_Pa": [5900.0, 5300.0, 4900.0], "log10_chance_per_collision": {"rev-vdW-DF2": [-5.1, -4.8, -4.6], "r²SCAN+rVV10": [-4.2, -4.1, -4.0], "optB88-vdW": [-4.9, -4.7, -4.5], "RPBE": [-13.4, -11.7, -10.4], "range": [9.2, 7.6, 6.4], "range_without_RPBE": [0.9, 0.7, 0.6]}}}, "in_rev-vdW-DF2": {"apart": {"SiH2Br2*": "no bond to the slab", "SiHBr2*": "Si to 1 Si", "H*": "H to 1 Si"}, "along_the_path": {"before": {"eV_against_the_top_on_the_structures_mesh": -0.57, "parting_Si2–H3_Å": 1.49, "bonded": "no bond to the slab"}, "top": {"eV_against_the_top_on_the_structures_mesh": 0.0, "parting_Si2–H3_Å": 1.66, "bonded": "Si to 1 Si; H to 1 Si"}, "after": {"eV_against_the_top_on_the_structures_mesh": -0.65, "parting_Si2–H3_Å": 2.82, "bonded": "Si to 1 Si; H to 1 Si; Br to 1 Si"}}, "at_the_top": {"bonds_to_the_slab_Å": {"Si2–Si(s)": [2.56], "H3–Si(s)": [1.73]}, "own_bonds_Å": {"Br1–Si2": 2.25, "Si2–H3": 1.66, "Si2–H4": 1.49, "Si2–Br5": 2.22}, "bader_charge_e": -0.28, "bader_charges_e": {"Br1": -0.62, "Si2": 2.3, "H3": -0.7, "H4": -0.6, "Br5": -0.65}, "work_function_eV": {"clean": 4.63, "with_it": 4.54}, "largest_move_of_a_slab_atom_Å": 0.25, "wavenumbers_cm-1": "165i 16 18 29 57 71 114 331 422 457 687 696 1119 1195 2156", "structure_Å": "Br1 0.00 0.00 2.81; Si2 -2.23 0.11 2.51; H3 -3.37 -0.25 1.37; H4 -2.75 -0.90 3.48; Br5 -2.97 2.14 3.04; Si(s) -2.36 -0.11 -0.04"}}, "notes": ["SiH2Br2* is taken as it lands from the gas, with no full bond from its Si to the slab. A form with one may be much lower, and may be the one in which it lands on another face.", "In RPBE the reactant lies above the free molecule at this structure, so that method's rates here mean little."], "run_times": ["a search for a fragment's poses with the learned potential PET-MAD (89 atoms): 363 s on 16 vCPUs (AMD EPYC).", "a search for a step's saddles with the learned potential PET-MAD (89 atoms): 1,883 s on 16 vCPUs (Intel Xeon).", "rev-vdW-DF2 search for a saddle and its ends in our DFT code, with the learned potential PET-MAD choosing the steps, 2 runs (89 atoms): 334 to 897 s each on 16 vCPUs (AMD EPYC).", "rev-vdW-DF2 relaxation of a slab in our DFT code (84 atoms): 26 s on 16 vCPUs (AMD EPYC).", "rev-vdW-DF2 single point on a slab in our DFT code, with a search for lower electronic states, 3 runs (84 to 89 atoms): 15 to 298 s each on 16 vCPUs (AMD EPYC).", "r²SCAN+rVV10 single point on a slab in our DFT code, with a search for lower electronic states, 2 runs (84 to 89 atoms): 90 to 117 s each on 16 vCPUs (AMD EPYC).", "optB88-vdW single point on a slab in our DFT code, with a search for lower electronic states, 2 runs (84 to 89 atoms): 30 to 51 s each on 16 vCPUs (AMD EPYC).", "RPBE single point on a slab in our DFT code, with a search for lower electronic states, 2 runs (84 to 89 atoms): 39 to 68 s each on 16 vCPUs (Intel Xeon).", "searches for saddles and their ends with a learned potential, and not DFT (89 atoms): 28 s on one shared H100.", "rev-vdW-DF2 force constants of an adsorbate by finite differences in our DFT code (89 atoms): 290 s on 16 vCPUs (AMD EPYC)."]}